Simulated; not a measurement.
{"material": "amorphous SiO₂/largely crystalline HfO₂ with an oxide layer of 75% Mo and 25% Ba", "family": "dipole layers between amorphous silica and largely crystalline hafnia", "design": {"dopant": "Mo", "codopant": "Ba", "share": 25}, "added_cations_1e14_per_cm2": {"Ba": 1.81, "Mo": 5.44}, "method": "Learned potentials made this structure. NEP89 quenched the two films, and PET-MAD relaxed them, and then, with every mass set to 25 u, melted the middle of the stack at 5000 K, held it at 3200 K for 4.5 ps, cooled it to 1400 K in 9 ps and then to 100 K, and relaxed it. r²SCAN at 500 eV (PAW, Γ point, dipole correction) then relaxed it for up to 12 steps, towards 0.12 eV/Å. Atoms tagged 0 stayed where the potentials put them, and those tagged 2 moved as one body. The undoped stacks' and crystalline oxides' values were calculated beforehand in the DFT code, with the same PAW files. A threshold shift is the vacuum step of a blank, which is the same stack with a layer of HfO₂, less this stack's.", "check_against_measurements": "This method missed its check: for six elements, differences between mean shifts were 0.32 V off, where 0.25 was allowed and predicting no change gives 0.44. That supports a large change's direction, and not its size. The other quantities are unchecked. No measured shift was compared for Ba. No measured shift was compared for Mo.", "limits": "There is no silicon channel, gate metal or fixed charge, and the layer was put at the interface by hand. The potentials have no explicit long-range electrostatics. PET-MAD's energies favour large dipoles more than r²SCAN's do, so it probably exaggerates differences between layers. The slab's free faces can set its gap. The melt's height is fixed by an assumed volume for each oxide, which the added thickness mostly repeats.", "note": "This is one small glass. Its step scatters from glass to glass by 0.6 to 1.2 V, depending on the layer, so only the mean of many is a prediction. A state's shares are as the DFT code divides it among the atoms, and another division would give other shares.", "zero_of_the_shifts": "The blank only adds HfO₂ to HfO₂, which should shift nothing, yet its vacuum step lies 0.26 ± 0.05 V from that of the stack with no layer, for an unknown cause. So the zero of these shifts is unsure by about that much, and those from the blank were mostly more negative than the measured ones.", "threshold_shift_of_all_cells_V": {"mean": -0.727, "standard_error": 0.089, "cells": 125, "mean_from_the_stack_with_no_layer": -0.458}, "r2SCAN": {"vacuum_step_hafnia_less_silica_eV": -1.78, "slab_gap_eV": 1.652, "highest_filled_state_shares": {"O": 0.93, "Si": 0.05, "Hf": 0.0, "Mo": 0.0, "Ba": 0.02}, "lowest_empty_state_shares": {"O": 0.37, "Si": 0.0, "Hf": 0.04, "Mo": 0.59, "Ba": 0.0}, "threshold_shift_V": 0.804, "largest_force_left_eV_per_angstrom": 0.156, "dopants": {"Ba": {"effective_coordination_number": 4.33, "oxygen_bond_angstrom": 2.624, "share_of_its_oxygens_on_Si": 0.5, "share_of_its_oxygens_on_Hf": 0.25}, "Mo": {"effective_coordination_number": 4.15, "oxygen_bond_angstrom": 1.814, "share_of_its_oxygens_on_Si": 0.26, "share_of_its_oxygens_on_Hf": 0.41}}, "Si_O_Si_bridges": 42, "oxygens_on_one_Si": 12, "O_O_bonds": 0}, "structure_from_the_learned_potentials": {"cell_angstrom": [10.5, 10.5, 31.0], "elements": "O O O O O O Si O Si Si Si O O O O O Si Si Si O O O O O O Si Si Si O O O Si O O O O Si O O O O Si O O O O Si Si O O Si Si O O Si O O O O O Si Si Si Si O O O Si O O O Si O O Hf O O Hf O Hf O O O Hf O Hf O O O O Hf O Hf Hf Hf Hf O O O O O O Hf O O O Hf O Hf O O O O Hf O O Hf Hf O O O Hf O O Hf O Hf O O O Hf Hf O O O Hf Hf O O O O Hf O O O O O O O Mo O Mo O Mo O O O O Ba Ba Mo O O Mo O O Mo O O O O O", "tags": "1011100110110100010100100110001000010111100100001000111100111110010101012111221222212211122121112112112221111211222212122112211221112212211122211111111111111111111111111111", "positions_angstrom": [[7.996, 2.777, 9.909], [5.072, 6.774, 6.698], [5.825, 7.794, 10.808], [7.991, 4.307, 11.96], [1.787, 10.335, 12.412], [7.881, 7.636, 6.361], [1.552, 8.604, 6.703], [8.375, 7.991, 10.531], [2.93, 5.595, 9.881], [4.148, 9.952, 6.536], [8.211, 9.389, 11.367], [3.792, 6.334, 11.036], [2.979, 3.093, 6.605], [1.531, 4.662, 12.883], [3.766, 5.393, 8.428], [9.77, 1.144, 8.793], [4.413, 2.364, 6.837], [4.66, 7.409, 11.853], [8.202, 1.289, 9.196], [2.697, 4.114, 10.441], [1.189, 4.68, 8.187], [5.832, 3.13, 6.529], [9.604, 9.93, 12.049], [2.469, 7.542, 7.568], [9.342, 5.638, 5.64], [6.946, 7.583, 13.614], [2.921, 0.943, 12.004], [9.357, 4.074, 6.086], [6.7, 7.83, 8.552], [0.802, 9.751, 7.567], [1.479, 6.404, 9.856], [0.252, 5.694, 9.048], [4.373, 0.968, 5.988], [9.897, 6.681, 8.048], [2.63, 5.498, 6.105], [7.251, 5.575, 9.872], [3.447, 0.871, 8.99], [3.546, 3.171, 20.076], [0.716, 9.744, 10.078], [1.954, 2.221, 11.908], [7.387, 8.909, 12.722], [7.42, 2.819, 6.809], [1.883, 1.278, 8.807], [6.199, 4.205, 13.943], [0.444, 3.66, 5.998], [4.423, 2.023, 8.425], [1.805, 4.212, 6.73], [0.62, 0.262, 8.806], [2.365, 6.837, 14.416], [3.784, 10.035, 8.128], [9.432, 7.019, 6.507], [6.34, 7.835, 6.975], [3.735, 8.588, 12.454], [9.743, 4.86, 9.996], [7.058, 7.187, 9.956], [7.97, 6.311, 13.671], [8.34, 2.939, 5.4], [7.462, 1.465, 7.742], [5.54, 6.913, 13.136], [3.665, 0.62, 10.586], [2.451, 3.765, 12.014], [8.245, 4.338, 10.377], [0.82, 2.838, 17.459], [3.541, 6.37, 7.153], [8.438, 3.956, 7.484], [7.776, 0.084, 10.266], [2.795, 9.296, 5.831], [7.748, 4.652, 13.524], [5.598, 9.187, 6.411], [0.968, 8.047, 12.352], [0.24, 7.899, 5.964], [0.623, 9.474, 11.658], [7.825, 3.151, 23.581], [1.261, 5.042, 21.492], [2.46, 6.683, 21.464], [1.23, 8.282, 21.777], [7.825, 10.152, 23.582], [3.986, 1.397, 24.079], [6.087, 10.269, 19.785], [1.321, 6.646, 25.174], [7.869, 1.399, 25.539], [10.353, 6.648, 23.78], [10.352, 3.148, 23.782], [7.6, 3.152, 21.516], [2.616, 4.897, 25.55], [1.322, 3.146, 25.174], [0.012, 1.673, 18.23], [8.376, 0.564, 19.63], [8.939, 1.463, 21.874], [7.868, 4.898, 25.537], [6.576, 3.146, 25.168], [3.792, 8.413, 21.899], [9.239, 4.897, 24.066], [2.154, 3.106, 21.56], [4.887, 4.777, 20.323], [7.513, 10.263, 21.347], [0.175, 1.397, 25.594], [3.914, 8.868, 15.242], [8.001, 5.438, 17.226], [5.429, 1.396, 25.6], [5.186, 8.488, 17.94], [5.006, 1.565, 18.157], [1.322, 10.146, 25.174], [0.174, 4.898, 25.596], [2.575, 6.65, 23.593], [6.332, 4.846, 21.846], [10.419, 4.965, 19.928], [8.531, 3.936, 19.607], [4.81, 1.435, 20.279], [10.351, 10.146, 23.783], [3.657, 1.4, 21.969], [3.588, 10.146, 19.994], [5.1, 10.146, 23.787], [6.575, 6.645, 25.168], [2.616, 1.4, 25.551], [5.428, 8.395, 25.599], [4.868, 8.536, 20.014], [9.239, 1.397, 24.067], [0.432, 3.088, 20.423], [2.574, 3.151, 23.591], [7.826, 6.65, 23.581], [7.54, 6.427, 21.433], [0.731, 9.935, 20.069], [2.616, 8.399, 25.548], [3.988, 8.396, 24.077], [9.085, 8.713, 21.654], [6.959, 0.872, 18.074], [5.428, 4.896, 25.599], [7.868, 8.398, 25.536], [7.478, 0.128, 16.486], [2.272, 10.057, 21.536], [10.261, 1.224, 20.145], [0.174, 8.395, 25.596], [5.1, 3.146, 23.787], [6.356, 1.369, 21.754], [6.576, 10.145, 25.169], [9.239, 8.396, 24.066], [4.778, 6.429, 16.131], [5.168, 4.315, 18.01], [1.035, 6.863, 19.725], [5.1, 6.646, 23.785], [3.986, 4.896, 24.078], [2.574, 10.153, 23.592], [3.694, 4.921, 21.981], [3.968, 1.15, 13.218], [3.944, 6.632, 19.991], [0.573, 4.341, 18.106], [2.478, 2.42, 17.685], [1.295, 9.312, 14.827], [7.239, 4.394, 18.303], [1.203, 1.259, 21.712], [4.04, 3.136, 17.043], [6.572, 5.807, 19.567], [5.163, 8.054, 16.159], [9.116, 6.584, 20.197], [3.206, 4.345, 16.194], [6.172, 3.085, 20.011], [9.574, 8.677, 18.74], [9.169, 1.3, 14.906], [0.386, 5.168, 14.997], [10.284, 8.209, 20.192], [0.509, 2.786, 15.911], [8.93, 4.794, 21.955], [5.16, 2.642, 13.687], [6.528, 8.238, 21.212], [4.05, 3.632, 12.593], [2.271, 8.396, 13.76], [6.498, 1.777, 13.108], [6.728, 8.158, 15.134], [7.403, 2.798, 17.475], [8.753, 3.838, 14.424], [4.85, 2.359, 15.559]]}, "structure_after_r2SCAN": {"cell_angstrom": [10.5, 10.5, 31.0], "elements": "O O O O O O Si O Si Si Si O O O O O Si Si Si O O O O O O Si Si Si O O O Si O O O O Si O O O O Si O O O O Si Si O O Si Si O O Si O O O O O Si Si Si Si O O O Si O O O Si O O Hf O O Hf O Hf O O O Hf O Hf O O O O Hf O Hf Hf Hf Hf O O O O O O Hf O O O Hf O Hf O O O O Hf O O Hf Hf O O O Hf O O Hf O Hf O O O Hf Hf O O O Hf Hf O O O O Hf O O O O O O O Mo O Mo O Mo O O O O Ba Ba Mo O O Mo O O Mo O O O O O", "tags": "1011100110110100010100100110001000010111100100001000111100111110010101012111221222212211122121112112112221111211222212122112211221112212211122211111111111111111111111111111", "positions_angstrom": [[7.991, 2.782, 9.87], [5.072, 6.774, 6.698], [5.9, 7.866, 10.824], [8.088, 4.242, 11.924], [1.812, 10.474, 12.335], [7.881, 7.636, 6.361], [1.552, 8.604, 6.703], [8.441, 8.008, 10.492], [2.947, 5.642, 9.88], [4.148, 9.952, 6.536], [8.261, 9.389, 11.355], [3.825, 6.465, 10.961], [2.979, 3.093, 6.605], [1.948, 4.909, 12.972], [3.766, 5.393, 8.428], [9.77, 1.144, 8.793], [4.413, 2.364, 6.837], [4.716, 7.457, 11.844], [8.202, 1.289, 9.196], [2.797, 4.172, 10.479], [1.189, 4.68, 8.187], [5.832, 3.13, 6.529], [9.648, 9.962, 12.035], [2.469, 7.542, 7.568], [9.342, 5.638, 5.64], [7.048, 7.491, 13.548], [2.991, 1.058, 12.018], [9.357, 4.074, 6.086], [6.7, 7.83, 8.552], [0.802, 9.751, 7.567], [1.473, 6.406, 9.861], [0.252, 5.694, 9.048], [4.373, 0.968, 5.988], [9.897, 6.681, 8.048], [2.63, 5.498, 6.105], [7.275, 5.596, 9.899], [3.447, 0.871, 8.99], [4.239, 3.126, 19.788], [0.741, 9.722, 10.066], [2.085, 2.384, 12.062], [7.475, 8.849, 12.71], [7.42, 2.819, 6.809], [1.883, 1.278, 8.807], [6.484, 4.065, 13.981], [0.444, 3.66, 5.998], [4.423, 2.023, 8.425], [1.805, 4.212, 6.73], [0.62, 0.262, 8.806], [2.335, 7.183, 14.699], [3.784, 10.035, 8.128], [9.432, 7.019, 6.507], [6.34, 7.835, 6.975], [3.809, 8.631, 12.491], [9.761, 4.843, 9.981], [7.101, 7.212, 9.954], [8.095, 6.247, 13.579], [8.34, 2.939, 5.4], [7.462, 1.465, 7.742], [5.603, 6.876, 13.092], [3.684, 0.696, 10.587], [2.703, 3.892, 12.083], [8.264, 4.331, 10.345], [1.498, 2.879, 17.169], [3.541, 6.37, 7.153], [8.438, 3.956, 7.484], [7.8, 0.08, 10.265], [2.795, 9.296, 5.831], [7.974, 4.575, 13.49], [5.598, 9.187, 6.411], [1.052, 8.174, 12.478], [0.24, 7.899, 5.964], [0.679, 9.525, 11.658], [8.511, 3.119, 23.286], [1.932, 5.01, 21.241], [3.129, 6.636, 21.17], [1.908, 8.249, 21.469], [8.511, 10.12, 23.287], [4.673, 1.366, 23.783], [6.784, 10.2, 19.531], [2.007, 6.614, 24.878], [8.555, 1.368, 25.243], [11.039, 6.616, 23.484], [11.038, 3.116, 23.486], [8.277, 3.107, 21.217], [3.302, 4.865, 25.254], [2.008, 3.114, 24.879], [0.707, 1.683, 17.923], [9.079, 0.511, 19.331], [9.63, 1.435, 21.569], [8.554, 4.867, 25.241], [7.262, 3.114, 24.873], [4.462, 8.381, 21.624], [9.925, 4.866, 23.771], [2.847, 3.075, 21.27], [5.564, 4.737, 20.012], [8.215, 10.222, 21.059], [0.861, 1.365, 25.299], [4.104, 9.059, 15.177], [8.707, 5.325, 16.946], [6.115, 1.364, 25.304], [5.625, 8.588, 17.746], [5.702, 1.475, 17.887], [2.008, 10.114, 24.879], [0.861, 4.866, 25.3], [3.261, 6.618, 23.297], [7.008, 4.801, 21.545], [11.073, 4.935, 19.69], [9.206, 3.857, 19.336], [5.505, 1.394, 19.999], [11.037, 10.115, 23.488], [4.339, 1.376, 21.684], [4.272, 10.132, 19.741], [5.786, 10.115, 23.491], [7.262, 6.614, 24.872], [3.302, 1.368, 25.256], [6.114, 8.364, 25.304], [5.538, 8.512, 19.802], [9.925, 1.365, 23.771], [1.151, 3.06, 20.122], [3.26, 3.12, 23.296], [8.512, 6.619, 23.286], [8.215, 6.378, 21.131], [1.424, 9.914, 19.763], [3.302, 8.367, 25.253], [4.674, 8.365, 23.782], [9.793, 8.715, 21.323], [7.662, 0.758, 17.776], [6.115, 4.865, 25.304], [8.554, 8.366, 25.241], [8.203, 0.019, 16.208], [2.937, 10.042, 21.25], [10.952, 1.204, 19.83], [0.86, 8.364, 25.301], [5.786, 3.115, 23.491], [7.048, 1.329, 21.465], [7.262, 10.114, 24.873], [9.925, 8.365, 23.771], [4.574, 6.547, 16.188], [5.879, 4.224, 17.67], [1.718, 6.812, 19.438], [5.786, 6.614, 23.49], [4.673, 4.864, 23.783], [3.26, 10.121, 23.297], [4.378, 4.88, 21.68], [4.072, 1.149, 13.212], [4.633, 6.599, 19.719], [1.21, 4.36, 17.849], [3.144, 2.481, 17.395], [1.534, 9.773, 14.802], [7.908, 4.294, 18.014], [1.878, 1.233, 21.427], [4.768, 2.964, 16.723], [7.26, 5.747, 19.259], [5.261, 8.068, 16.052], [9.79, 6.58, 19.907], [4.144, 4.04, 15.575], [6.854, 3.046, 19.716], [10.349, 8.608, 18.37], [9.893, 1.31, 14.687], [0.57, 5.284, 14.978], [10.987, 8.184, 19.868], [1.163, 2.89, 15.628], [9.621, 4.761, 21.648], [5.417, 2.562, 13.514], [7.22, 8.184, 20.966], [4.326, 3.622, 12.48], [2.387, 8.632, 13.841], [6.599, 1.805, 12.592], [6.852, 7.975, 15.099], [8.11, 2.692, 17.208], [9.092, 3.823, 14.306], [5.486, 1.924, 15.358]]}, "run_times": ["melt and quench of 2 cells with the learned potential PET-MAD, 64 runs (172 atoms): 2,215 to 5,011 s each on 4 vCPUs (AMD EPYC, Intel Xeon).", "r²SCAN relaxation, 128 runs (172 atoms): 112 to 2,247 s each on 16 vCPUs (AMD EPYC, Intel Xeon).", "HSE06 single point, 4 runs (172 atoms): 556 to 752 s each on 16 vCPUs (AMD EPYC, Intel Xeon)."]}